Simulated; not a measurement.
{"formula": "Co2NiAl4", "space_group": "R-3m", "property": "plasma frequency and Fermi velocity", "method": {"name": "r²SCAN", "program": "The DFT code and BoltzTraP2 26.3.1", "known_error": "In our tests on 28 metals, its plasma frequencies missed the measured ones by 13% in the median and were mostly too high, most of all in the magnets Fe and FeSn, at 1.7 and 2.6 times the measured."}, "notes": ["BoltzTraP2 interpolated the bands from 264 irreducible k-points. The sums over the Fermi surface are at 300 K, without spin–orbit coupling. The plasma frequency is Drude's, unscreened. All electrons are taken to have one mean free path λ, which isn't calculated. Correlations that make electrons heavier are left out.", "The remaining notes are on the crystal's structure and ground state.", "r²SCAN puts the magnetic metals Cr, Fe and Co too low in energy beside many of their compounds, so one that has been made can seem unstable, most of all where that element is among its competing phases."], "structure": {"cell": {"a": 4.004, "c": 19.221}, "sites": [["Co", "6c", 0, 0, 0.2567], ["Ni", "3a", 0, 0, 0], ["Al", "6c", 0, 0, 0.1302], ["Al", "6c", 0, 0, 0.3837]], "relaxed_in": "r²SCAN", "starting_structure": "a calculated one from the Alexandria database"}, "values": {"plasma_frequency_eV": 4.28, "rms_fermi_velocity_1e5_m_per_s": 4.85, "resistivity_times_mean_free_path_1e-16_ohm_m2": 13.8, "lowest_plasma_frequency_eV": 2.2, "highest_plasma_frequency_eV": 5.0, "resistivity_times_mean_free_path_along_best_axis_1e-16_ohm_m2": 10.2, "resistivity_times_mean_free_path_along_worst_axis_1e-16_ohm_m2": 47.9}, "ground_state": {"method": "r²SCAN", "program": "dft", "energy_above_hull_meV_per_atom": 78, "magnetic_order": "none"}, "notes_on_the_results": {"notes": ["The plasma frequency is 5.00 eV in the ab plane and 2.20 along c, with a root mean square of 4.28. On their own k-mesh, these sums have 0.38 states per eV and atom at the Fermi level.", "The resistivity times λ is 10.2 × 10⁻¹⁶ Ω m² in the ab plane and 47.9 along c, with a harmonic mean of 13.8."]}, "run_times": {"this_property": ["r²SCAN single point with band energies, 2 runs (7 atoms, 500 k-points): 10 s (bands at 98 k-points) and 11 s (bands at 264 k-points) on 4 vCPUs (AMD EPYC).", "r²SCAN single point with band energies (7 atoms, 500 k-points, bands at 320 k-points): 7 s on 16 vCPUs (AMD EPYC).", "BoltzTraP2, band interpolation and Boltzmann transport, 2 runs (7 atoms, 4 bands): 6 s (98 irreducible k-points) and 6 s (264 irreducible k-points) on 4 vCPUs (AMD EPYC).", "Together these used 4.1 vCPU-minutes."]}}